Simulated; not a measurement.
{"formula": "LaYSc2Se4", "space_group": "P2/m", "property": "electric field gradients and quadrupole couplings", "method": {"name": "r²SCAN", "program": "dft", "known_error": "In our tests on 74 crystals, 83 quadrupole couplings of various elements lay typically 10% from the measured ones, and within 25% four times in five, though small ones can be far off."}, "notes": ["The gradients are for atoms at rest. Vzz is the tensor's principal value of largest size. A coupling is the size of eQVzz/h, for the isotope's tabulated quadrupole moment Q (Stone, IAEA, INDC(NDS)-0833, 2021). A site's number counts its element's sites in the structure's order."], "caution": "Some of these results are doubtful; see the notes after them.", "values": {"sites": {"La": {"Vzz_1e21_V_per_m2": -1.43, "asymmetry": 0.67, "isotope": "139La", "quadrupole_coupling_size_MHz": 7.11, "highest_NQR_line_MHz": 1.45}, "Y": {"Vzz_1e21_V_per_m2": -0.57, "asymmetry": 0.39}, "Sc1": {"Vzz_1e21_V_per_m2": 0.15, "asymmetry": 0.67, "Vzz_axis": "along b", "isotope": "45Sc", "quadrupole_coupling_size_MHz": 0.821, "highest_NQR_line_MHz": 0.168}, "Sc2": {"Vzz_1e21_V_per_m2": 0.15, "asymmetry": 0.68, "Vzz_axis": "at 12° to its shortest bond (to Se)", "isotope": "45Sc", "quadrupole_coupling_size_MHz": 0.802, "highest_NQR_line_MHz": 0.164}, "Se1": {"Vzz_1e21_V_per_m2": -3.6, "asymmetry": 0.24}, "Se2": {"Vzz_1e21_V_per_m2": 3.69, "asymmetry": 0.32}}}, "structure": {"cell": {"a": 6.979, "b": 4.014, "c": 7.016, "beta": 109.24}, "sites": [["La", "1a", 0, 0, 0], ["Y", "1e", 0.5, 0.5, 0], ["Sc", "1f", 0, 0.5, 0.5], ["Sc", "1g", 0.5, 0, 0.5], ["Se", "2m", 0.2514, 0, 0.7286], ["Se", "2n", 0.2682, 0.5, 0.2779]], "relaxed_in": "r²SCAN", "starting_structure": "a calculated one from the Alexandria database"}, "ground_state": {"method": "r²SCAN", "program": "dft", "energy_above_hull_meV_per_atom": 47, "magnetic_order": "none"}, "notes_on_the_results": {"notes": ["At Sc1, a coarser mesh of k-points changes the gradient by 10%.", "At Sc2, a coarser mesh of k-points changes the gradient by 6%.", "At La, Y, Se1 and Se2, a coarser mesh of k-points may change the gradient by up to a quarter, or by 0.04 × 10²¹ V/m² where it is small."]}, "run_times": {"this_property": ["r²SCAN single point with electric field gradients, 2 runs (8 atoms): 33 s (1,008 k-points) and 49 s (2,000 k-points) on 16 vCPUs (Intel Xeon)."]}}